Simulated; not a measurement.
{"formula": "InV(BF4)F2", "space_group": "P1", "property": "refractive index and optical absorption", "method": {"name": "r²SCAN+U+rVV10 by independent particles, moved to HSE06's gap, without excitons, local fields, phonons or spin–orbit coupling", "program": "dft", "known_error": "We have no test on magnets, and in our tests on 54 other crystals with direct gaps over 1.2 eV, it missed the refractive index measured below the gap by 3% on average."}, "notes": ["In a magnet one shift for all transitions is crude, and those within an ion's own shell, which colour many such crystals, are missing. Local fields would lower the index and the absorption most for light polarised perpendicular to its layers. In our tests on four layered semiconductors, that index less the one within the layers was 0.2 to 0.6 too high, so a large birefringence may be half the real one, and a small one many times too small or of the wrong sign.", "Spin–orbit coupling, which is left out, may change the gap and this spectrum.", "The onsets share the error of HSE06's gap. In our tests on 44 magnetic insulators of 3d metals, HSE06 missed the measured gap, mostly an edge of absorption, by 0.7 eV on average, and was usually too wide.", "Coordinates of k are in the reciprocal axes of the conventional cell.", "The remaining notes are on the crystal's structure and ground state.", "In our tests on five chlorides and bromides, the gap in r²SCAN with a U was up to 1.5 eV too narrow. We have tested no fluoride, whose gap may be several eV too narrow.", "r²SCAN+U+rVV10 can choose the wrong magnetic order, or give one to a crystal that really has none."], "caution": "The crystal's structure or ground state is in some doubt; see the notes after the results.", "values": {"refractive_index_at_long_wavelengths": 1.58, "electronic_permittivity": 2.49, "refractive_index_at_589_nm": 1.61, "refractive_index_at_589_nm_by_polarisation": {"at 21° from c": 1.59, "at 48° from b": 1.61, "at 20° from a": 1.62}, "birefringence_at_long_wavelengths": 0.019, "birefringence_at_589_nm": 0.027, "abbe_number": 25, "onset_of_direct_absorption_at_1_per_μm_eV": 3.92, "onset_above_band_gap_eV": 0.46, "onset_of_direct_absorption_at_10_per_μm_eV": 5.24, "direct_absorption_at_589_nm_per_μm": 0, "efficiency_of_an_ideal_solar_cell_0.5_μm_thick_by_direct_absorption_percent": 0.3}, "structure": {"cell": {"a": 4.737, "b": 5.446, "c": 5.947, "alpha": 87.36, "beta": 85.99, "gamma": 66.5}, "sites": [["In", "1a", 0, 0, 0], ["V", "1a", 0.2777, 0.299, 0.4148], ["B", "1a", 0.6987, 0.6729, 0.5196], ["F", "1a", 0.0254, 0.0971, 0.358], ["F", "1a", 0.4634, 0.5836, 0.5056], ["F", "1a", 0.4974, 0.2093, 0.1134], ["F", "1a", 0.58, 0.9405, 0.5802], ["F", "1a", 0.8707, 0.6397, 0.3092], ["F", "1a", 0.9098, 0.5139, 0.6762]], "relaxed_in": "r²SCAN+U+rVV10 (U = 1 eV on V)", "starting_structure": "a calculated one from the Alexandria database"}, "ground_state": {"method": "r²SCAN+U+rVV10", "program": "dft", "energy_above_hull_meV_per_atom": 146, "magnetic_order": "ferromagnetic", "kind_of_order_is_decided_in_this_method": false}, "notes_on_the_results": {"notes": ["Every transition is moved up by 1.07 eV, which makes the least direct gap 3.49 eV, as in HSE06. The band gap in HSE06 is 3.46 eV, and without phonons nothing is absorbed between the two.", "The transition across r²SCAN+U+rVV10's least direct gap, at the zone-boundary point k = (0, 0.5, 0), is weak: its Kane energy 2|p|²/m is 0.01 eV, as a mean over polarisations. The first transition at that point whose mean Kane energy is 1 eV or more lies 1.74 eV higher.", "Direct absorption that is under 1 per μm, but can still matter in a thick piece, begins at the least direct gap of 3.49 eV.", "Some polarisation reaches 1 per μm at 3.81 eV, and at 4.08 eV all of them do, a spread of 0.27 eV. The first polarisation lies at 28° from b and the last at 40° from c, 82° apart.", "Up to 10 eV, the mean ε₂, smoothed by 0.1 eV, has a peak of 3.1 at 5.5 eV.", "The remaining notes are on the crystal's structure and ground state.", "The magnetic order is undecided, since the lowest states are too close to rank with confidence."]}, "run_times": {"this_property": ["HSE06 single point with band energies (9 atoms, 48 k-points, bands at 4 k-points, spin-polarised): 34 s on 16 vCPUs (AMD EPYC).", "r²SCAN+U+rVV10 single point with independent-particle optics (9 atoms, 288 k-points, 72 bands, k·p interpolation between the k-points, spin-polarised): 52 s on 16 vCPUs (AMD EPYC).", "r²SCAN+U+rVV10 single point with independent-particle optics (9 atoms, 288 k-points, 1 k-point for the optics, 19 empty bands, spin-polarised): 69 s on 16 vCPUs (AMD EPYC).", "Together these used 41 vCPU-minutes."]}}